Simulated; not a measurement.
{"formula": "Y2MgZn16", "space_group": "R3m", "property": "relaxed structure and formation energy", "method": {"name": "r²SCAN", "program": "dft", "known_error": "On alloys and other crystals with few anions or none in our tests, it missed measured formation enthalpies by 0.05 eV per atom and volumes by 1.5% on average. Its competing phases and elements may have used any of our builds. Put on one zero, their energies agreed within 0.13 meV per atom in nine of ten, but about one magnetic run in fifty ended in another state."}, "notes": ["A learned potential took the relaxation's first steps, and DFT finished it. No distortion of lower symmetry was looked for, except any that an order of spins or orbitals brings, so the crystal may be unstable against one.", "The hull is built from a list of measured and predicted phases of these elements, in the same method. Most of those were relaxed by a learned potential and then loosely by DFT, which in a few left the potential's cell as it was.", "In our tests the cohesive energies of 22 transition metals missed by 0.4 eV per atom on average, and a compound carries its elements' errors in proportion.", "The states at the Fermi level are averaged over about 0.1 eV.", "A label such as Y1 counts that element's sites, in the structure's order.", "The formation energy is relative to hcp Y (ferromagnetic in r²SCAN, unlike the real metal; the moments lower that metal by about 40 meV per Y atom), hcp Mg and hcp Zn.", "Our list of phases has no other structure of this formula, so none was compared."], "values": {"formation_energy_eV_per_atom": -0.28, "energy_above_hull_meV_per_atom": 3, "cohesive_energy_eV_per_atom": 2.04, "band_gap_eV": 0.0, "states_at_fermi_level_per_eV_per_atom": 0.22, "unenhanced_sommerfeld_coefficient_mJ_per_K2_per_mol_of_atoms": 0.52, "density_g_per_cm3": 6.93, "volume_Å3_per_atom": 15.73, "magnetic_order": "none", "dimensions_of_bonding": 3, "is_polar": true, "nearest_neighbours_Å": {"Zn–Zn": 2.53, "Mg–Zn": 2.66, "Y–Zn": 2.98}, "neighbours": {"Y1": "19 Zn at 2.98 to 3.39 Å", "Y2": "18 Zn at 3.15 to 3.44 Å and 1 Mg at 3.21 Å", "Mg": "13 Zn at 2.66 to 2.92 Å and 1 Y at 3.21 Å", "Zn1": "12 Zn (3 at 2.65, 3 at 2.80 and 6 at 3.01 Å), 1 Mg at 2.66 Å and 1 Y at 2.98 Å", "Zn2": "8 Zn at 2.53 to 2.73 Å, 1 Mg at 2.87 Å and 3 Y (1 at 3.16, 1 at 3.35 and 1 at 3.39 Å) [distorted icosahedron]", "Zn3": "9 Zn at 2.56 to 2.65 Å, 1 Mg at 2.77 Å and 2 Y at 3.39 and 3.44 Å [icosahedron]", "Zn4": "9 Zn at 2.53 to 2.80 Å and 3 Y (1 at 3.15, 1 at 3.36 and 1 at 3.38 Å) [distorted icosahedron]", "Zn5": "9 Zn at 2.56 to 3.01 Å, 1 Mg at 2.92 Å and 2 Y at 3.14 and 3.15 Å"}, "lowest_mixture_of_other_formulas": [{"formula": "Y3Zn22", "space_group": "I4_1/amd", "share_of_atoms": 0.81, "formation_energy_eV_per_atom": -0.3, "structure_is_by_analogy": true}, {"formula": "MgZn2", "space_group": "P6_3/mmc", "share_of_atoms": 0.134, "formation_energy_eV_per_atom": -0.165, "structure_is_from": "the Materials Project"}, {"formula": "YMgZn5", "space_group": "Pnma", "share_of_atoms": 0.057, "formation_energy_eV_per_atom": -0.318, "structure_is_by_analogy": true}], "energy_above_that_mixture_meV_per_atom": 3}, "structure": {"cell": {"a": 8.909, "c": 13.048}, "sites": [["Y", "3a", 0, 0, 0], ["Y", "3a", 0, 0, 0.3218], ["Mg", "3a", 0, 0, 0.5677], ["Zn", "3a", 0, 0, 0.7717], ["Zn", "9b", 0.1625, 0.8375, 0.1468], ["Zn", "9b", 0.1684, 0.8316, 0.4945], ["Zn", "9b", 0.1716, 0.8284, 0.8412], ["Zn", "18c", 0.0001, 0.2972, 0.6614]], "relaxed_in": "r²SCAN", "before_relaxation": {"source": "a calculated one from the Alexandria database", "space_group": "R3m", "cell": {"a": 9.019, "c": 13.244}, "sites": [["Y", "3a", 0, 0, 0], ["Y", "3a", 0, 0, 0.3214], ["Mg", "3a", 0, 0, 0.5677], ["Zn", "3a", 0, 0, 0.7721], ["Zn", "9b", 0.1623, 0.8377, 0.1457], ["Zn", "9b", 0.168, 0.832, 0.4939], ["Zn", "9b", 0.1725, 0.8275, 0.8415], ["Zn", "18c", 0.0003, 0.2981, 0.6609]]}}, "notes_on_the_results": {"notes": ["The relaxed crystal is itself among the listed phases, one from Alexandria.", "No lower state came from starting with parallel or opposed spins."]}, "run_times": {"relaxation_and_ground_state": ["The learned potential PET-MAD, first guess at the structure, which DFT may not use (19 atoms): 14 s on 4 vCPUs (AMD EPYC).", "r²SCAN single point, 3 runs (19 atoms): from 18 s (112 k-points, light settings) to 23 s (128 k-points, light settings) on 4 vCPUs (AMD EPYC), summing to 63 s.", "r²SCAN single point, 9 runs: from 10 s (19 atoms, 112 k-points, spin-polarised, light settings) to 35 s (38 atoms, 56 k-points, spin-polarised, light settings) on 16 vCPUs (AMD EPYC), summing to 2.9 min.", "r²SCAN relaxation, 2 runs (19 atoms, 4 steps): 21 s (175 k-points) and 29 s (400 k-points) on 16 vCPUs (AMD EPYC).", "r²SCAN single point with band energies (19 atoms, 175 k-points, bands at 98 k-points): 21 s on 16 vCPUs (AMD EPYC).", "Together these used 71 vCPU-minutes."]}}